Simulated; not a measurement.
{"material": "amorphous W₆₇Ni₃₃", "nominal_atomic_percent": {"Ni": 33.0, "W": 67.0}, "how_its_cells_were_made": "The learned potential PET-MAD-S 1.6 cooled 6 melts of about 100 atoms (starting temperature 2500 to 2800 K) at 20 to 22 K/ps, with its pressure corrected to DFT's, to 45% of their starting temperature, and then to 300 K in a few ps. VASP, in r²SCAN at one k-point, without spin, then relaxed each glass's atoms and volume at 0 K. So fast a quench leaves more disorder than a real glass has, and the composition may really crystallise or unmix.", "cell": "Number 6 of 6. One cell's values scatter about the glass's.", "atoms_in_the_cell": {"Ni": 33, "W": 67}, "structure": {"method": "A learned potential's quench, relaxed in r²SCAN by VASP.", "cubic_cell_side_angstrom": 11.289, "positions_angstrom": {"Ni": [[3.76, 5.99, 8.08], [5.33, 5.97, 2.94], [0.41, 3.27, 7.42], [8.19, 1.68, 3.35], [10.96, 0.39, 9.35], [4.48, 3.55, 8.0], [0.1, 8.03, 3.71], [0.89, 9.99, 2.55], [8.4, 0.17, 1.27], [7.95, 4.39, 7.78], [7.29, 6.8, 8.18], [3.75, 5.49, 10.5], [3.63, 0.13, 5.64], [10.86, 8.0, 6.25], [4.92, 8.41, 3.09], [10.61, 6.01, 4.83], [9.85, 4.24, 6.17], [5.15, 4.03, 4.43], [10.23, 0.45, 2.86], [7.51, 5.6, 4.45], [5.87, 5.1, 0.65], [5.2, 7.22, 9.55], [3.04, 4.92, 3.58], [7.54, 9.19, 0.71], [1.6, 6.38, 5.14], [1.51, 1.57, 8.8], [8.88, 6.41, 6.53], [1.78, 4.7, 0.41], [2.03, 0.66, 1.77], [9.91, 6.69, 2.36], [7.31, 6.65, 10.71], [8.26, 5.33, 1.34], [3.86, 9.0, 5.39]], "W": [[10.16, 2.01, 4.95], [0.85, 7.38, 1.15], [3.11, 9.27, 1.07], [8.01, 9.08, 6.53], [5.88, 5.24, 6.52], [1.15, 0.71, 4.2], [3.52, 10.67, 3.32], [8.79, 10.99, 8.14], [0.5, 9.53, 8.16], [7.94, 10.18, 3.46], [0.85, 5.51, 2.86], [2.46, 1.98, 6.65], [11.13, 0.56, 0.57], [3.12, 10.23, 7.76], [2.82, 8.09, 9.85], [2.26, 4.01, 9.01], [0.64, 2.8, 2.09], [5.81, 10.45, 1.84], [7.96, 0.65, 5.84], [5.03, 2.98, 10.51], [6.68, 0.2, 10.41], [3.18, 2.36, 3.99], [9.28, 10.14, 10.6], [6.04, 4.97, 9.21], [3.36, 6.38, 1.47], [9.4, 2.64, 1.38], [0.08, 0.52, 6.76], [9.54, 7.38, 11.16], [8.89, 1.54, 10.27], [11.11, 3.11, 10.16], [8.0, 3.97, 10.59], [2.51, 7.99, 3.42], [2.31, 2.34, 11.16], [0.37, 9.14, 10.72], [10.61, 4.98, 0.62], [10.17, 10.24, 4.93], [6.41, 7.75, 4.95], [9.85, 5.26, 8.97], [7.17, 8.93, 9.38], [2.29, 7.75, 7.18], [5.7, 1.47, 3.59], [4.15, 6.54, 5.15], [0.89, 6.36, 9.76], [0.43, 5.74, 7.21], [9.01, 7.77, 4.38], [3.03, 4.39, 6.17], [5.22, 2.11, 6.13], [6.91, 3.9, 2.75], [0.81, 3.75, 4.82], [1.45, 9.62, 5.37], [4.23, 0.79, 0.74], [6.72, 2.09, 0.99], [5.27, 8.33, 7.4], [2.13, 10.98, 10.39], [5.97, 10.91, 7.66], [6.8, 2.14, 8.31], [9.58, 4.22, 3.43], [5.83, 10.42, 4.93], [4.7, 9.87, 10.09], [4.15, 3.53, 1.76], [4.09, 1.13, 8.95], [9.91, 9.25, 1.9], [7.38, 7.39, 2.34], [9.45, 2.29, 7.73], [7.56, 3.25, 5.48], [5.4, 7.78, 0.6], [9.67, 7.93, 8.56]]}}, "density": {"method": "The volume that VASP's r²SCAN gave after the learned potential's quench.", "known_error": "Against 31 measured amorphous metals it was 3% high on average, and its root-mean-square error in a change was 9%.", "g_per_cm3": 16.5}, "resistivity": {"method": "Calculated by the Kubo–Greenwood formula, in r²SCAN without spin, by our plane-wave PAW DFT code, at 500 eV on a shifted 3×3×3 mesh. The formula's delta function is broadened to a half-width of 0.1 eV at 1/e of its height. The conductivity is averaged over the axes. The structure is VASP's relaxed one, with no thermal motion, so the temperature enters only by the Fermi function. Spin–orbit coupling, localisation beyond the cell, and a real sample's impurities, voids and surfaces are left out.", "known_error": "It narrowly missed our bar on 93 measured amorphous metals with under 40% of Mn, Fe and Co. It was about 10% low on average, and the root-mean-square error of the logarithm was 26% (32% among films), against 53% for one constant. By a split made afterwards, the 71 that are based on transition metals give 21% against 28%, with 83% of clearly different pairs in the right order, where our bar is 85%. All ten that measure over 300 µΩ cm came out at 0.4 to 0.7 of that. Only one of the 93 held nitrogen, and none was a boride or phosphide of an early transition metal.", "at_300_k_microohm_cm": 145.0, "at_other_broadenings_microohm_cm": {"0.05 eV": 148.0, "0.2 eV": 144.0, "0.4 eV": 134.0}, "notes_on_the_results": {"cautions": ["Among the checked alloys that were calculated at 100 to 200 µΩ cm, one constant did as well as this method (22%), so a small difference from another such alloy may not be real."]}}, "density_of_states": {"method": "Our sums over the same levels, in r²SCAN without spin, by our plane-wave PAW DFT code, each broadened by exp(−x²/s²) with s = 0.15 eV, and counting both spins.", "known_error": "It wasn't checked against measurements. A measured Sommerfeld coefficient is larger than the bare one, by the electrons' coupling to vibrations and spins.", "at_the_fermi_level_per_ev_and_atom": 0.73}, "run_times": ["r²SCAN ground state and Kubo–Greenwood sums in our DFT code (100 atoms): 265 s on 16 vCPUs (AMD EPYC)."]}